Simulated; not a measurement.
{"formula": "V5WMn6", "space_group": "Cmmm", "property": "Bader charges", "method": {"name": "r²SCAN, with Bader's analysis of the density", "program": "our DFT code", "known_error": "In our tests on over 100 crystals, our DFT code's and VASP's mean charges of an element differed by 0.01 e in the median, and by about 0.3 e at most, in perchlorates, where our DFT code's match a calculation with all the electrons."}, "notes": ["Sites are numbered by element in the order of the structure's list, and are given only where an element's atoms differ by 0.05 e or more.", "A Bader charge is not an oxidation state: in a salt it's usually smaller, and in an alloy it also counts how the atoms share the space.", "Our own script averages the atoms' charges, and gives any maximum of the density on a bond between two like atoms of a non-metal or metalloid to those atoms.", "Electrons between the atoms, as in an electride, count as an atom's unless the density has a maximum there.", "The values leave out spin–orbit coupling.", "The remaining notes are on the crystal's structure and ground state.", "The magnetic orders were compared without spin–orbit coupling, which is strong on W, and can change which is lowest.", "r²SCAN can give a metal moments that are too large, or that the real one lacks, and can choose the wrong order.", "r²SCAN's large moments on V made several metals' volumes over 5% too large in our tests."], "structure": {"cell": {"a": 4.237, "b": 12.713, "c": 5.987}, "sites": [["V", "2a", 0, 0, 0], ["V", "4i", 0, 0.3335, 0], ["V", "4j", 0, 0.3325, 0.5], ["W", "2d", 0, 0, 0.5], ["Mn", "4l", 0, 0.5, 0.2503], ["Mn", "8n", 0, 0.1668, 0.2489]], "relaxed_in": "r²SCAN", "starting_structure": "a calculated one from the Alexandria database"}, "values": {"mean_charges_e": {"V": 0.64, "W": -0.44, "Mn": -0.46}, "charges_of_unlike_sites_e": {"V1": 0.67, "V2": 0.59, "V3": 0.68, "Mn1": -0.41, "Mn2": -0.49}, "mean_basin_volumes_Å3": {"V": 11.5, "W": 18.2, "Mn": 14.3}}, "ground_state": {"method": "r²SCAN", "program": "our DFT code", "energy_above_hull_meV_per_atom": 56, "magnetic_order": "ferrimagnetic"}, "run_times": {"this_property": ["Our DFT code, r²SCAN single point with Bader charges (12 atoms, 540 k-points, spin-polarised): 68 s on 16 vCPUs (AMD EPYC)."]}}